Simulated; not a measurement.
{"formula": "Cd4TeSe3", "space_group": "P-43m", "property": "thermal expansion", "method": {"name": "the quasi-harmonic approximation to first order (Grüneisen's relation), by finite displacements in r²SCAN+rVV10", "program": "The DFT code for the forces and stresses, with our own scripts for the phonons and their sums", "known_error": "In our test of r²SCAN on 31 insulators without moments, mostly simple and all bonded in three dimensions, the mean coefficient near 300 K was typically 9% from the measured one, and nine in ten were within 20%."}, "notes": ["The phonons are frozen waves at 5 special wavevectors, in supercells of up to 32 atoms, with the crystal pulled and pushed by up to 0.8%.", "The modes and the stiffness are kept as at 0 K, so above 300 K a real crystal's coefficient usually rises further than these do.", "The full quasi-harmonic approximation, which lets the crystal soften as it swells and here, as a simplification, takes each frequency as a straight line in the strain, tends to overshoot in insulators.", "The listed modes are at the volume of 0 K, and their Grüneisen parameters are for pressure from all sides. A single mode's is less sure than a group's, above all at a low frequency.", "Left out are defects, melting and other changes of phase, and any anharmonicity beyond the modes' shift with strain.", "A mean coefficient is over the directions, and at one temperature unless a range is named. The bulk moduli are Reuss's bound. Those at 0 and 300 K are the static lattice's at those temperatures' volumes, so they have only the softening that comes from swelling. The modes are grouped by frequency, and their Grüneisen parameters are weighted by heat capacity. Those, the thermal pressures and any compliances are at the volume of 0 K with zero-point motion, and the mean coefficient is the thermal pressure over three times the modulus there.", "Wavevectors q are in the reciprocal axes of the conventional cell.", "The values leave out spin–orbit coupling.", "The remaining notes are on the crystal's structure and ground state.", "Without spin–orbit coupling, a narrow gap in r²SCAN+rVV10 of a compound of Sb, Te, Hg or Tl can be too wide as well as too narrow.", "With spin–orbit coupling a gap in r²SCAN+rVV10 is usually too narrow, so it needn't be nearer the real one than the gap without."], "values": {"mean_linear_expansion_at_300_K_1e-6_per_K": 3.7, "mean_linear_expansion_by_temperature_1e-6_per_K": {"100 K": 0.9, "200 K": 3.1, "300 K": 3.7, "400 K": 3.9, "500 K": 4.0, "700 K": 4.0, "1000 K": 4.1, "1300 K": 4.1}, "mean_linear_expansion_from_300_to_1000_K_1e-6_per_K": 4.0, "fully_quasi_harmonic_expansion_at_300_K_1e-6_per_K": 3.8, "mean_gruneisen_parameter_at_300_K": 0.41, "mean_frequency_by_third_of_the_modes_cm-1": {"lowest": 41, "middle": 133, "highest": 178}, "gruneisen_parameter_by_third_of_the_modes": {"lowest": -1.8, "middle": 1.3, "highest": 1.8}, "part_of_mean_expansion_by_third_of_the_modes_1e-6_per_K": {"lowest": -5.4, "middle": 3.9, "highest": 5.1}, "thermal_pressure_at_300_K_MPa_per_K": 0.55, "zero_point_swelling_percent_of_volume": 0.29, "volume_at_300_K_Å3_per_atom": 30.0, "density_at_300_K_g_per_cm3": 5.63, "static_bulk_modulus_GPa": 51, "bulk_modulus_at_0_K_GPa": 50, "bulk_modulus_at_300_K_GPa": 50, "heat_capacity_at_constant_pressure_at_300_K_J_per_K_mol_atoms": 24.2, "specific_heat_at_300_K_J_per_g_K": 0.238, "calculated_wavevectors": [{"at": "q = (1/4, 0, 0)", "percent_of_zone": 12.5, "modes_as_cm-1_and_gruneisen_parameter": [[23, -1.3], [23, -1.3], [38, -3.2], [38, -3.2], [43, -2.4], [43, -2.4], [43, 1.0], [47, -2.1], [48, -1.7], [119, 1.3], [132, 1.3], [133, 1.1], [150, 1.6], [150, 1.6], [162, 1.6], [164, 1.7], [164, 1.7], [173, 2.0], [173, 2.0], [179, 1.96], [179, 1.55], [182, 1.89], [182, 1.89], [196, 1.32]]}, {"at": "q = (1/4, 1/4, 0)", "percent_of_zone": 25.0, "modes_as_cm-1_and_gruneisen_parameter": [[21, -1.9], [33, -0.8], [38, -3.2], [42, -2.1], [42, -2.1], [46, -1.9], [47, -1.7], [54, -1.1], [63, 1.0], [116, 1.3], [117, 1.2], [128, 1.2], [152, 1.6], [154, 1.6], [157, 1.6], [167, 1.7], [168, 1.7], [172, 1.88], [172, 1.98], [176, 1.96], [182, 1.68], [182, 1.8], [184, 1.82], [193, 1.41]]}, {"at": "q = (1/2, 1/4, 0)", "percent_of_zone": 25.0, "modes_as_cm-1_and_gruneisen_parameter": [[34, -1.9], [35, -1.7], [41, -1.8], [43, -1.8], [44, -1.3], [44, -1.2], [56, -0.9], [56, -1.0], [88, 1.1], [92, 1.2], [118, 1.3], [120, 1.1], [153, 1.6], [153, 1.6], [159, 1.7], [167, 1.7], [168, 1.7], [171, 2.11], [173, 1.94], [176, 1.92], [184, 1.73], [185, 1.7], [188, 1.49], [188, 1.63]]}, {"at": "q = (1/2, 1/4, 1/4)", "percent_of_zone": 25.0, "modes_as_cm-1_and_gruneisen_parameter": [[31, -3.0], [34, -2.4], [38, -1.9], [39, -2.2], [40, -1.3], [40, -1.5], [51, -1.0], [53, -1.0], [97, 1.0], [101, 1.0], [115, 1.1], [118, 1.0], [154, 1.7], [155, 1.6], [158, 1.7], [169, 1.7], [169, 1.7], [171, 2.03], [171, 2.05], [174, 1.91], [181, 1.72], [183, 1.44], [184, 1.86], [187, 1.64]]}, {"at": "q = (1/2, 1/2, 1/4)", "percent_of_zone": 12.5, "modes_as_cm-1_and_gruneisen_parameter": [[32, -3.0], [32, -3.0], [33, -3.0], [33, -2.7], [42, -1.4], [42, -1.4], [42, -1.4], [45, -1.2], [109, 0.9], [110, 0.9], [110, 0.9], [116, 0.8], [156, 1.7], [156, 1.7], [156, 1.7], [169, 2.2], [171, 1.91], [172, 1.74], [172, 1.74], [172, 1.84], [180, 1.76], [180, 1.76], [181, 1.71], [186, 1.67]]}]}, "structure": {"cell": {"a": 6.206}, "sites": [["Cd", "4e", 0.2589, 0.2589, 0.2589], ["Te", "1a", 0, 0, 0], ["Se", "3c", 0, 0.5, 0.5]], "relaxed_in": "r²SCAN+rVV10", "starting_structure": "an ordered model of a disordered alloy, made by putting other elements into a structure from the Materials Project or the Crystallography Open Database and relaxing it with the learned potential PET-OMat"}, "ground_state": {"method": "r²SCAN+rVV10", "program": "dft", "energy_above_hull_meV_per_atom": 11, "magnetic_order": "none"}, "notes_on_the_results": {"notes": ["As a check, a set that samples the zone more coarsely (2 special wavevectors, in supercells of up to 32 atoms) gives a mean coefficient of 3.7 × 10⁻⁶/K and a mean Grüneisen parameter of 0.41. Both sets were chosen by the learned potentials PET-OMAD and PET-MAD, which give 4.8 and 6.0 × 10⁻⁶/K for the mean coefficient, on structures that the potentials relaxed and DFT didn't.", "In the coarser set of wavevectors, the Grüneisen parameters of the groups of modes differ by up to 0.03, and their mean frequencies by up to 1%.", "Modes with a negative Grüneisen parameter, which stiffen as the crystal swells, take 5.5 × 10⁻⁶/K from the mean coefficient, which is 60% of what the rest adds. In the coarser set that share is 60%. They lie at 39 cm⁻¹ on average, with 66% of their kinetic energy on Cd.", "In DFT the crystal has no imaginary mode at the wavevectors that were calculated for these numbers, near the volume that zero-point motion gives it. It is stable throughout the zone in the learned potentials PET-OMAD, PET-MAD and PET-OMat, on structures that the potentials relaxed and DFT didn't.", "A separate calculation of its harmonic spectrum, by frozen waves, found no imaginary mode at its own wavevectors."]}, "run_times": {"this_property": ["The learned potential PET-OMAD, relaxation, and quasi-harmonic phonons in supercells (8-atom unit cell): 53 s on 4 vCPUs (AMD EPYC).", "The learned potential PET-MAD, relaxation, and quasi-harmonic phonons in supercells (8-atom unit cell): 78 s on 4 vCPUs (AMD EPYC).", "The learned potential PET-OMat, relaxation, and quasi-harmonic phonons in supercells (8-atom unit cell): 66 s on 4 vCPUs (AMD EPYC).", "r²SCAN+rVV10 single point, 8 runs (8 atoms, 256 k-points): 14 to 24 s each on 4 vCPUs (AMD EPYC), summing to 2.4 min.", "r²SCAN+rVV10 single point, 56 runs (32 atoms): from 1.8 min (60 k-points) to 4.6 min (72 k-points) on 16 vCPUs (AMD EPYC), summing to 2.4 h.", "Together these used 39 vCPU-hours."]}}